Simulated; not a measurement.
{"molecule": "N2H", "what": "The cross section and rate for the ionisation of diazenyl radical by electrons, with its polarisability, in the gas", "formula": "HN2", "smiles": "[N]=N", "about": "Each species is calculated as one molecule in vacuum, in its lowest form found. Molecules are chosen to fill series, and some have never been made.", "series": ["The ions of N2Hₙ, in the gas"], "method": {"structure": "The lowest form found of the neutral, a doublet, from starts that the learned potential OrbMol-v2 proposed. It was relaxed in ωB97X-D3(BJ), in PySCF.", "cross_section": "The binary-encounter-Bethe (BEB) model of Kim and Rudd (Phys. Rev. A 50, 3954), a formula with no fitted constant, on the binding and kinetic energies of Hartree–Fock orbitals from PySCF 2.15.1. Those are in def2-TZVP. The level with the largest share (97%) of the orbital that ωB97X-D3(BJ)'s ion lacks is moved to ωB97M-V's vertical ionisation energy, as is any that lies above that, and the others keep Hartree–Fock's energies, which are often too deep. The rates depend strongly on those levels, so they're rougher than the peak. It's the total over all the ions that a collision gives, but leaves out excitation followed by autoionisation. Orbitals of like energies are listed together.", "on_G₀W₀'s_levels": "The same sum, on ωB97X-D3(BJ)'s orbitals in that basis, with their binding energies from PySCF's G₀W₀ (density-fitted, by analytic continuation), and with no level moved. Each estimates a band of the photoelectron spectrum, without spin–orbit coupling, though beyond about 20 eV a real band often breaks up into satellites. Levels that DFT puts deeper than 40 eV only keep DFT's energies, and are marked so. A level's make-up is Löwdin's, in the free atoms' orbitals. Each spin has levels of its own, which only roughly stand for the ion's multiplets.", "dipole_and_polarisability": "ωB97M-V without its VV10 term, in PySCF, with all electrons in x2c-TZVPPall and diffuse functions. The polarisability is the electronic part alone, from the dipole in small static fields."}, "checks_against_measurements": ["On 13 measured peak cross sections of main-group molecules (etchants, CO2 and halides of Si, Ga, Ge and Sn), BEB on Hartree–Fock's levels is off by a mean of 1.54 Å² (20.6%), and it misses the limits that were set beforehand (20% in values, 50% in their differences, and 85% of those with the right sign). Its mean signed error is -9.8%, and its largest is 3.71 Å². Its differences between related molecules are 38% off, and 10 of the 11 that are clearly not zero have the right sign. On those 13, BEB on G₀W₀'s levels is off by 22.7%, and misses the limits too. On 7 more (alcohols, oxides of nitrogen and C2H2), which are too few to judge, the two are off by 12.5% and 20.6%, or 16.1% and 19.5% with a rough value for SiMe4.", "The rates, and the cross sections away from the peak, aren't checked.", "On 240 measured photoelectron bands up to 20 eV, of 50 small closed-shell molecules with no metal (matched in order), G₀W₀ is off by a mean of 0.24 eV (1.6%) and at most 1.0 eV, which passes the limit of 3% that was set beforehand. On 58 measured first bands of closed shells, many with heavy atoms, G₀W₀ is off by a mean of 0.15 eV (1.3%) and at most 0.5 eV, which passes the limit of 3% that was set beforehand. Radicals' aren't checked.", "On 16 measured polarisabilities (of hydrides, halides, three metallocenes and OsO4), ωB97M-V is off by a mean of 0.31 Å³ (3.6%), which passes the limit of 6% that was set beforehand, as do its trends. It had no case like this one, so this counts as unchecked."], "vertical_ionisation_energy_eV": {"ωB97M-V": 9.37, "PBE0-D3(BJ)": 9.6, "r²SCAN-D4": 9.58, "B2GP-PLYP-D3(BJ)": 9.27, "CCSD(T)": 9.13}, "Hartree–Fock_orbitals_[binding_eV,kinetic_eV,electrons]": [[10.6, 53.0, 1, "moved to the ionisation energy"], [14.9, 46.6, 1], [15.5, 42.5, 2], [16.7, 51.3, 1], [17.3, 53.1, 1], [19.5, 49.2, 1], [23.3, 51.5, 1], [24.9, 52.2, 1], [37.7, 63.0, 1], [38.8, 64.0, 1], [425.7, 602.0, 4]], "BEB_cross_section_Å²": {"10 eV": 0.0342, "12 eV": 0.149, "15 eV": 0.306, "20 eV": 0.866, "30 eV": 1.94, "50 eV": 3.0, "70 eV": 3.36, "100 eV": 3.42, "200 eV": 2.89, "500 eV": 1.77, "1000 eV": 1.1}, "its_peak": {"eV": 90, "Å²": 3.43}, "BEB_rate_coefficient_for_Maxwellian_electrons_m³_per_s": {"kT = 2 eV": {"value": 6.9e-17, "with_the_methods'_highest_and_lowest_ionisation_energies": [6e-17, 8e-17]}, "kT = 3 eV": {"value": 5.2e-16, "with_the_methods'_highest_and_lowest_ionisation_energies": [4.7e-16, 5.7e-16]}, "kT = 5 eV": {"value": 3.4e-15, "with_the_methods'_highest_and_lowest_ionisation_energies": [3.2e-15, 3.6e-15]}, "kT = 10 eV": {"value": 1.9e-14, "with_the_methods'_highest_and_lowest_ionisation_energies": [1.9e-14, 2e-14]}}, "on_G₀W₀'s_levels": {"G₀W₀_levels_[binding_eV,kinetic_eV,electrons,make-up]": [[9.4, 53.5, 1, "82% N 2p"], [14.3, 49.2, 1, "79% N 2p"], [15.4, 53.3, 1, "73% N 2p, 21% N 2s"], [15.5, 44.4, 2, "98% N 2p"], [15.9, 52.2, 1, "67% N 2p, 27% N 2s"], [17.2, 50.9, 1, "76% N 2p"], [21.8, 51.4, 1, "45% N 2p, 32% N 2s"], [22.6, 51.9, 1, "42% N 2p, 35% N 2s"], [33.2, 64.5, 2, "70% N 2s, 24% N 2p"], [394.2, 601.4, 4, "100% N 1s", "DFT's"]], "BEB_cross_section_Å²": {"10 eV": 0.0329, "12 eV": 0.146, "15 eV": 0.315, "20 eV": 0.976, "30 eV": 2.14, "50 eV": 3.27, "70 eV": 3.63, "100 eV": 3.68, "200 eV": 3.09, "500 eV": 1.89, "1000 eV": 1.17}, "its_peak": {"eV": 88, "Å²": 3.7}, "BEB_rate_coefficient_for_Maxwellian_electrons_m³_per_s": {"kT = 2 eV": 7.1e-17, "kT = 3 eV": 5.5e-16, "kT = 5 eV": 3.7e-15, "kT = 10 eV": 2.1e-14}, "agreement": "Its first level, at 9.38 eV, is within 1% of ωB97M-V's vertical ionisation energy. Its peak is 8% above that on Hartree–Fock's levels, and its rate at kT = 3 eV is 6% above theirs."}, "in_ωB97M-V": {"dipole_moment_D": 1.92, "mean_polarisability_Å³": 2.5}, "atoms_in_ωB97X-D3(BJ)_Å": "N 0.000 0.000 0.000; N -1.020 0.566 -0.056; H -1.895 -0.017 -0.004", "run_times": ["ωB97X-D3(BJ) relaxations of a neutral species, with its vibrations, and its single points in four functionals and with spin–orbit coupling, and its ions at that structure, its Hartree–Fock orbitals and its dipole in small fields, in PySCF (3 atoms): 46 s on 4 vCPUs (AMD EPYC).", "ωB97X-D3(BJ) single points of a neutral and its cation, with the neutral's Hartree–Fock orbitals and G0W0 levels, in PySCF (3 atoms): 10 s on 4 vCPUs (AMD EPYC)."]}